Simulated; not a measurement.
{"formula": "CuNi9O10", "space_group": "P-1", "property": "dielectric response", "method": {"name": "r²SCAN+U (U = 2.4 eV on Ni) finite displacements for the vibrations and the Born charges, by forces and Berry phases, and HSE06 perturbation theory for the electronic permittivity, at 0 K, in its magnetic order", "program": "dft", "known_error": "In our tests of this method on magnetic insulators in which HSE06 gave a value, most of them with a U, the electronic permittivity was typically 5% from the measured one (12 crystals, whose mean errors reached 10%), and the static one typically 7% (15, many measured at room temperature, whose mean errors reached 21%)."}, "notes": ["Perturbation theory here doesn't take r²SCAN with spin, so the electronic permittivity is HSE06's, on the same structure.", "The indices and the reflectance, at normal incidence, hold well below the gap and above the vibrations, and the polarisability is by Clausius and Mossotti's relation. A single permittivity is a mean over directions, and the single index and the reflectance follow from the mean electronic permittivity. The principal indices are listed lowest first, and the birefringence is their spread.", "Tensors have x along a and y in the plane of a and b, and a Born tensor is that of the atom at its site's listed position, with a row for each direction of the field. An element's sites are numbered in the structure's order.", "The listed frequencies are harmonic, at Γ and transverse, with each degenerate set given once. Stability away from Γ wasn't calculated.", "The remaining notes are on the crystal's structure and ground state.", "r²SCAN binds monovalent Cu in oxides too weakly against divalent Cu and the metal, by about 0.1 eV for each Cu atom in our test against measurement. So it makes Cu₂O unstable against CuO and Cu, though the real one is stable.", "r²SCAN+U can choose the wrong magnetic order, or give one to a crystal that really has none."], "caution": "Some of these results are doubtful; see the notes after them.", "structure": {"cell": {"a": 5.111, "b": 5.928, "c": 6.589, "alpha": 102.6, "beta": 97.57, "gamma": 105.79}, "sites": [["Cu", "1a", 0, 0, 0], ["Ni", "1c", 0, 0.5, 0], ["Ni", "2i", 0.2, 0.9004, 0.4004], ["Ni", "2i", 0.2018, 0.4017, 0.3992], ["Ni", "2i", 0.3971, 0.2959, 0.8013], ["Ni", "2i", 0.4002, 0.796, 0.7998], ["O", "2i", 0.0973, 0.4475, 0.6988], ["O", "2i", 0.1001, 0.9492, 0.7015], ["O", "2i", 0.2918, 0.8568, 0.097], ["O", "2i", 0.3158, 0.3713, 0.1069], ["O", "2i", 0.4986, 0.2472, 0.4988]], "relaxed_in": "r²SCAN+U (U = 2.4 eV on Ni)", "starting_structure": "a calculated one from the Materials Project"}, "values": {"static_permittivity": 12.3, "electronic_permittivity": 5.23, "ionic_permittivity": 7.07, "refractive_index": 2.29, "principal_refractive_indices": [2.248, 2.299, 2.313], "birefringence": 0.066, "reflectance_below_the_gap": 0.153, "electronic_polarisability_Å3_per_formula_unit": 25.6, "static_permittivity_tensor": [[11.8, 0.4, 0.1], [0.4, 13.0, -0.1], [0.1, -0.1, 12.1]], "electronic_permittivity_tensor": [[5.27, -0.11, -0.01], [-0.11, 5.14, -0.08], [-0.01, -0.08, 5.28]], "born_charges_e": [{"site": "Cu", "mean": 2.16, "tensor": [[2.3, -0.18, -0.05], [-0.28, 1.98, -0.12], [-0.01, -0.14, 2.2]]}, {"site": "Ni1", "mean": 2.18, "tensor": [[2.11, -0.13, -0.1], [0.11, 2.25, 0.06], [-0.02, -0.06, 2.18]]}, {"site": "Ni2", "mean": 2.23, "tensor": [[2.12, 0.04, 0.12], [0.01, 2.24, -0.13], [0.07, -0.1, 2.31]]}, {"site": "Ni3", "mean": 2.19, "tensor": [[2.19, -0.01, 0.03], [0, 2.2, -0.11], [0, 0, 2.18]]}, {"site": "Ni4", "mean": 2.18, "tensor": [[2.18, -0.04, 0.01], [-0.05, 2.19, 0.03], [0, -0.06, 2.18]]}, {"site": "Ni5", "mean": 2.2, "tensor": [[2.26, 0.03, -0.06], [-0.06, 2.19, 0.02], [-0.05, 0.04, 2.14]]}, {"site": "O1", "mean": -2.24, "tensor": [[-2.24, 0.09, -0.02], [0.02, -2.24, 0.07], [-0.04, -0.01, -2.24]]}, {"site": "O2", "mean": -2.18, "tensor": [[-2.12, -0.15, -0.01], [-0.01, -2.17, 0.03], [-0.04, 0.04, -2.24]]}, {"site": "O3", "mean": -2.17, "tensor": [[-2.21, 0.04, 0], [0.08, -2.16, 0.02], [-0.01, 0.03, -2.15]]}, {"site": "O4", "mean": -2.16, "tensor": [[-2.17, 0.17, 0.1], [0.07, -2.16, 0.02], [0.01, 0.1, -2.15]]}, {"site": "O5", "mean": -2.22, "tensor": [[-2.22, -0.01, -0.09], [0.01, -2.22, 0.08], [0.08, 0.05, -2.22]]}], "infrared_active_frequencies_cm-1": [159, 172, 181, 189, 193, 199, 201, 208, 214, 225, 254, 262, 275, 294, 321, 350, 353, 357, 386, 389, 397, 404, 406, 410, 422, 447, 484, 506, 522, 525], "permittivity_that_each_adds": [0.03, 0.01, 0.03, 0.01, 0.0, 0.05, 0.02, 0.01, 0.0, 0.01, 0.0, 0.01, 0.0, 0.03, 0.06, 0.28, 1.79, 0.17, 0.02, 2.05, 0.15, 0.57, 0.09, 1.46, 0.19, 0.03, 0.0, 0.01, 0.0, 0.0], "other_optical_frequencies_cm-1": [164, 184, 189, 193, 202, 206, 218, 225, 264, 266, 275, 284, 301, 330, 350, 364, 377, 392, 393, 401, 422, 436, 484, 503, 515, 524, 543], "highest_polar_longitudinal_frequency_cm-1": 604}, "ground_state": {"method": "r²SCAN+U", "program": "dft", "energy_above_hull_meV_per_atom": 26, "magnetic_order": "ferrimagnetic", "kind_of_order_is_decided_in_this_method": false}, "notes_on_the_results": {"notes": ["Of the 7.07 that the ions add to the mean permittivity, 2.05 comes from the vibration at 389 cm⁻¹ (kinetic energy 80% O and 17% Ni), 1.79 from that at 353 cm⁻¹ (82% O and 17% Ni) and 1.46 from that at 410 cm⁻¹ (82% O and 17% Ni). The lowest vibration that adds 0.1 or more is at 350 cm⁻¹ (96% O), and adds 0.28. The polar vibrations' mean frequency, weighted by what each adds and taken over inverse squares, is 375 cm⁻¹. That leaves out those under 199 cm⁻¹, which together add only 0.08.", "The lowest optical vibration's kinetic energy is 50% Ni and 42% Cu, and the highest one's 100% O.", "Where the gap without exact exchange is narrow or closed, as it is here, HSE06's electronic permittivity can be far off.", "The structure's symmetry forbids piezoelectricity.", "For comparison, the crystal was relaxed again and calculated wholly in PBEsol, with a U of 7 eV on Cu and 6.2 eV on Ni. Its volume there is 0.2% smaller. Its gap on the k-mesh is then 1.23 eV. That gives a mean electronic permittivity of 6.30 and a static one of 13.6, with the lowest vibration at 155 cm⁻¹. That relaxation, and any run in PBEsol with phonons or Berry phases, count in this record's times, but not in its values.", "The remaining notes are on the crystal's structure and ground state.", "The magnetic order is undecided, since the lowest states are too close to rank with confidence.", "The gap depends on the order: in r²SCAN+U and on the same k-points, another state, with opposed spins and no net moment, has a gap that is 0.06 eV wider.", "The crystal has moments on Cu, which has no U, and in our tests on such compounds the gap in r²SCAN+U was typically a third of HSE06's."]}, "run_times": {"this_property": ["r²SCAN+U finite-difference Γ-point phonons with their ground state (20 atoms, 144 k-points, spin-polarised): 16 min on 16 vCPUs (AMD EPYC).", "r²SCAN+U single point with Berry-phase polarisation, 61 runs (20 atoms, 336 k-points, spin-polarised): 40 s to 5.9 min each on 16 vCPUs, summing to 3.1 h.", "HSE06 single point (20 atoms, 60 k-points, spin-polarised): 66 s on 16 vCPUs (AMD EPYC).", "HSE06 DFPT permittivity and Born charges with their ground state (20 atoms, 60 k-points, further k-points of its own for the field's response, spin-polarised): 33 min on 32 vCPUs (Intel Xeon).", "PBEsol+U single point, 4 runs (20 atoms, spin-polarised): from 23 s (36 k-points, light settings) to 47 s (60 k-points) on 4 vCPUs (Intel Xeon), summing to 2.1 min.", "PBEsol+U single point (20 atoms, 240 k-points, spin-polarised): 33 s on 16 vCPUs (Intel Xeon).", "PBEsol+U search for the lowest filling of the orbitals, 2 runs (20 atoms, 18 k-points, spin-polarised, light settings): 33 to 43 s each on 4 vCPUs (Intel Xeon).", "PBEsol+U relaxation (20 atoms, 60 k-points, spin-polarised, 5 steps): 16 s on 16 vCPUs (AMD EPYC).", "PBEsol+U single point with band energies, 3 runs (20 atoms, 240 k-points, spin-polarised): from 21 s (bands at 30 k-points) to 56 s (bands at 45 k-points) on 16 vCPUs, summing to 1.8 min.", "PBEsol+U DFPT Γ-point phonons, permittivity and Born charges with their ground state (20 atoms, 144 k-points, further k-points of its own for the field's response, spin-polarised): 4.5 min on 16 vCPUs (AMD EPYC).", "Together these used 74 vCPU-hours."]}}